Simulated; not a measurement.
{"formula": "CaCuIn5", "space_group": "P4/mmm", "property": "plasma frequency and Fermi velocity", "method": {"name": "r²SCAN", "program": "The DFT code and BoltzTraP2 26.3.1", "known_error": "In our tests on 28 metals, its plasma frequencies missed the measured ones by 13% in the median and were mostly too high, most of all in the magnets Fe and FeSn, at 1.7 and 2.6 times the measured."}, "notes": ["BoltzTraP2 interpolated the bands from 2025 irreducible k-points. The sums over the Fermi surface are at 300 K, without spin–orbit coupling. The plasma frequency is Drude's, unscreened. All electrons are taken to have one mean free path λ, which isn't calculated. Correlations that make electrons heavier are left out."], "values": {"plasma_frequency_eV": 6.49, "rms_fermi_velocity_1e5_m_per_s": 9.53, "resistivity_times_mean_free_path_1e-16_ohm_m2": 12.0, "lowest_plasma_frequency_eV": 5.81, "highest_plasma_frequency_eV": 6.8, "resistivity_times_mean_free_path_along_best_axis_1e-16_ohm_m2": 11.4, "resistivity_times_mean_free_path_along_worst_axis_1e-16_ohm_m2": 13.5}, "structure": {"cell": {"a": 4.685, "c": 7.524}, "sites": [["Ca", "1a", 0, 0, 0], ["Cu", "1b", 0, 0, 0.5], ["In", "1c", 0.5, 0.5, 0], ["In", "4i", 0, 0.5, 0.3008]], "relaxed_in": "r²SCAN", "starting_structure": "a calculated one from the Alexandria database"}, "ground_state": {"method": "r²SCAN", "program": "dft", "energy_above_hull_meV_per_atom": 34, "magnetic_order": "none"}, "notes_on_the_results": {"notes": ["The plasma frequency is 6.80 eV in the ab plane and 5.81 along c, with a root mean square of 6.49. On their own k-mesh, these sums have 0.42 states per eV and atom at the Fermi level.", "The resistivity times λ is 11.4 × 10⁻¹⁶ Ω m² in the ab plane and 13.5 along c, with a harmonic mean of 12.0."]}, "run_times": {"this_property": ["r²SCAN single point with band energies, 2 runs (7 atoms, 294 k-points): 15 s (bands at 56 k-points) and 16 s (bands at 128 k-points) on 4 vCPUs (AMD EPYC).", "r²SCAN single point with band energies, 7 runs (7 atoms, 294 k-points): from 8 s (bands at 315 k-points) to 29 s (bands at 2,025 k-points) on 16 vCPUs (AMD EPYC), summing to 90 s.", "BoltzTraP2, band interpolation and Boltzmann transport, 5 runs (7 atoms, 4 bands): from 12 s (56 irreducible k-points) to 38 s (2,025 irreducible k-points) on 4 vCPUs, summing to 99 s.", "Together these used 33 vCPU-minutes."]}}